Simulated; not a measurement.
{"formula": "HfRhPdGa", "space_group": "I-4m2", "property": "optical response and colour of a metal", "method": {"name": "r²SCAN", "program": "dft", "known_error": "In our tests on 21 metals, its reflectance near 633 nm missed the measured one by 4 percentage points in the median, but by 19 to 28 in copper, TiN and AuAl₂, and in an earlier test by 38 in VN."}, "notes": ["The spectrum is that of independent particles, without local fields or spin–orbit coupling. The free electrons' damping isn't calculated, but taken as 0.1 eV. The transitions between bands are smeared by 0.1 eV, and their lifetimes, which would smooth peaks and dips, are left out.", "A reflectance is a flat surface's at normal incidence, and the colour is that of its mirror reflection in daylight. They and ε are means over polarisations. The film is free-standing and has that mean ε, and the sunlight is AM1.5G. The sphere is far smaller than the wavelength, and a value for a range is a mean over photon energy.", "The lowest plasmon is taken as the first energy at which ε₁ rises through zero with an ε₂ under 2, or under 5 if that zero is sharp. The strongest peak of energy loss can lie far higher. Over 8 eV ε₁ often grazes zero, so the plasmon can be many eV wide, and another zero could have counted. Its energy hasn't been tested against measurement."], "values": {"unscreened_plasma_energy_of_free_electrons_eV": 1.81, "least_unscreened_plasma_energy_over_polarisations_eV": 1.59, "polarisation_of_plasmon_and_onset": "along c", "lowest_plasmon_eV": 14.24, "interband_onset_eV": null, "reflectance_percent": {"450 nm": 51, "550 nm": 54, "633 nm": 50, "650 nm": 50}, "permittivity_at_633_nm": {"ε1": 11, "ε2": 22}, "interband_ε2": {"0.5 eV": 61, "0.75 eV": 33, "1 eV": 22, "1.25 eV": 21, "1.5 eV": 25, "2 eV": 22, "3 eV": 18, "5 eV": 13}, "colour_CIELAB": {"L*": 78, "a*": -4, "b*": 2, "C*": 4}, "sunlight_absorbed_by_an_opaque_piece_percent": 47, "daylight_through_a_10_nm_film_percent": 18, "width_of_hyperbolic_range_eV": 0.0, "absorption_of_a_small_sphere_in_water_um2_per_um3": {"400 to 700 nm": 10, "700 to 1350 nm": 3.9}, "mean_interband_ε2_from_800_to_2500_nm": 29}, "structure": {"cell": {"a": 4.081, "c": 7.502}, "sites": [["Hf", "2a", 0, 0, 0], ["Rh", "2c", 0, 0.5, 0.25], ["Pd", "2d", 0, 0.5, 0.75], ["Ga", "2b", 0, 0, 0.5]], "relaxed_in": "r²SCAN", "starting_structure": "a calculated one from the Alexandria database"}, "ground_state": {"method": "r²SCAN", "program": "dft", "energy_above_hull_meV_per_atom": 38, "magnetic_order": "none"}, "notes_on_the_results": {"notes": ["The free electrons' plasma energy is 1.81 eV (1.6 across c and 2.2 along c). The plasmon is given for light polarised along c, where the crystal conducts best. That polarisation's ε₁ first rises through zero at 0.14 eV, but with an ε₂ of 152 that is too damped to count as a plasmon. The lowest zero that is sharp, or has little loss, is the plasmon at 14.24 eV.", "Up to 8 eV, the mean ε₂ of the transitions between bands has local peaks of 26 at 2.3 eV and 14 at 4.9 eV. For light polarised along c, the ε₂ of the transitions between bands is already over 1 at 0.3 eV, the lowest energy that is looked at, so no onset is given. A clear window, in which it stays under 1 just above the plasmon, is looked for only where the plasmon lies under 5 eV.", "At 633 nm, by axis, ε is 13 + 17i across c and 7.7 + 32i along c. Depending on the polarisation, it reflects 46% across c and 58% along c, a contrast of 12 points.", "The absorption of a small sphere of it in water has no strong, clear peak between 0.5 and 5 eV, but rises to 38 μm² per μm³ by 5 eV. The sphere's plasmon needs ε₁ near −3.5 and a small ε₂.", "From 3.25 eV to 3.98 eV, ε₁ is negative for one polarisation and positive for another, and that is the widest of several such stretches. But to count as hyperbolic it has to be larger in size than ε₂ in both, and no such range is 0.05 eV wide. Within that stretch it comes nearest at 3.52 eV, where ε is 3.2 + 13i across c and −4.2 + 13i along c."]}, "run_times": {"this_property": ["r²SCAN single point with independent-particle optics (4 atoms, 972 k-points, 486-point k-mesh for the optics, 73 bands, k·p interpolation between the k-points): 46 s on 4 vCPUs (AMD EPYC)."]}}